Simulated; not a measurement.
{"formula": "Y4GeTe2Se", "space_group": "P2/m", "property": "band gap", "method": {"name": "HSE06, without phonons or spin–orbit coupling, but for the values that name the coupling", "program": "dft", "known_error": "In our tests HSE06 closed several narrow gaps, of up to 0.3 eV, and an optical one of 0.75 eV. A zero can also be false where the real crystal has a lower symmetry."}, "notes": ["The calculation keeps the crystal's symmetry, so it could miss a gap that needs orbitals or charges to order, or atoms to pair."], "values": {"band_gap_eV": 0.0, "band_gap_with_spin_orbit_eV": 0.0}, "structure": {"cell": {"a": 7.258, "b": 4.197, "c": 7.444, "beta": 109.07}, "sites": [["Y", "2m", 0.2516, 0, 0.7796], ["Y", "2n", 0.2326, 0.5, 0.2197], ["Ge", "1a", 0, 0, 0], ["Te", "1f", 0, 0.5, 0.5], ["Te", "1g", 0.5, 0, 0.5], ["Se", "1e", 0.5, 0.5, 0]], "relaxed_in": "r²SCAN+rVV10", "starting_structure": "a calculated one from the Alexandria database"}, "ground_state": {"method": "r²SCAN+rVV10", "program": "dft", "energy_above_hull_meV_per_atom": 0, "band_gap_eV": 0.0, "band_gap_with_spin_orbit_eV": 0.0, "magnetic_order": "none"}, "notes_on_the_results": {"notes": ["When HSE06 is made self-consistent with spin–orbit coupling, there is still no gap."]}, "run_times": {"this_property": ["HSE06 single point with band energies (8 atoms, 80 k-points, bands at 8 k-points): 32 s on 16 vCPUs (AMD EPYC).", "r²SCAN+SOC single point with band energies (8 atoms, 120 k-points, with a search for the band edges over many further k-points): 18 s on 16 vCPUs (AMD EPYC).", "HSE06+SOC single point with band energies (8 atoms, 80 k-points, bands at 1 k-point): 1.8 min on 32 vCPUs (AMD EPYC).", "r²SCAN single point (8 atoms, 48 k-points): 9 s on 4 vCPUs (AMD EPYC).", "r²SCAN single point (8 atoms, 420 k-points): 10 s on 16 vCPUs (AMD EPYC).", "r²SCAN single point with band energies (8 atoms, 240 k-points, bands at 299 k-points): 14 s on 16 vCPUs (AMD EPYC).", "Together these used 77 vCPU-minutes."]}}